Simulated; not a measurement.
{"formula": "YMnTeO6", "space_group": "C2/c", "property": "infrared spectrum", "method": {"name": "r²SCAN+U (U = 1.7 eV on Mn), from the harmonic vibrations at Γ and the Born charges, with those charges from Berry phases, and with the electronic permittivity in HSE06", "program": "dft", "known_error": "In our tests of r²SCAN on 200 measured infrared and Raman lines of 41 crystals, half of the frequencies were within 1.6% and nine in ten within 7%, soft ones worst, but no intensity was compared with a measurement; none of those tests was on a magnet."}, "notes": ["In our tests HSE06's electronic permittivity was 5% below the measured one in MnO, and 7 to 25% below PBEsol+U's in four oxides.", "By symmetry, the optical modes are 11Ag + 13Bg, seen in Raman spectra alone; and 13Au + 14Bu, seen in infrared spectra alone.", "Only a few kinds of bond are examined in naming a mode's motion, so it may also stretch others.", "The lines are at their harmonic, transverse frequencies. Stability away from Γ wasn't calculated. Intensities are areas, averaged over directions and for a mole of the formula as it's written. A relative one has the largest as 100, and is null where symmetry forbids the line. Brackets give the direction of the field that is absorbed. Only the main shares of the kinetic energy are given.", "The values leave out spin–orbit coupling.", "The remaining notes are on the crystal's structure and ground state.", "In our tests on oxides, the gap in r²SCAN with a U missed measured ones by 0.5 eV on average, and was about as often too wide as too narrow.", "r²SCAN+U can choose the wrong magnetic order, or give one to a crystal that really has none.", "With a U, an order of the d orbitals can distort a crystal far more than it really does."], "values": {"infrared_active_lines": 27, "strongest_line_cm-1": 510, "its_intensity_km_per_mol": 1183, "total_intensity_km_per_mol": 7103, "highest_polar_longitudinal_frequency_cm-1": 781, "lines": [{"frequency_cm-1": 104, "symmetry": "Bg", "relative_intensity": null, "raman_active": true, "kinetic_energy": "Te 48%, O 28%, Mn 24%"}, {"frequency_cm-1": 106, "symmetry": "Ag", "relative_intensity": null, "raman_active": true, "kinetic_energy": "Te 47%, O 33%, Mn 20%"}, {"frequency_cm-1": 137, "symmetry": "Au (∥ b)", "relative_intensity": 0, "raman_active": false, "kinetic_energy": "Y 97%"}, {"frequency_cm-1": 142, "symmetry": "Bu (⊥ b)", "relative_intensity": 4, "raman_active": false, "kinetic_energy": "Y 89%"}, {"frequency_cm-1": 142, "symmetry": "Bg", "relative_intensity": null, "raman_active": true, "kinetic_energy": "Te 51%, O 33%, Mn 16%"}, {"frequency_cm-1": 147, "symmetry": "Bu (⊥ b)", "relative_intensity": 15, "raman_active": false, "kinetic_energy": "O 51%, Y 37%"}, {"frequency_cm-1": 173, "symmetry": "Bu (⊥ b)", "relative_intensity": 5, "raman_active": false, "kinetic_energy": "Y 64%, O 16%"}, {"frequency_cm-1": 175, "symmetry": "Bg", "relative_intensity": null, "raman_active": true, "kinetic_energy": "Mn 64%, Te 26%"}, {"frequency_cm-1": 175, "symmetry": "Au (∥ b)", "relative_intensity": 21, "raman_active": false, "kinetic_energy": "Y 73%"}, {"frequency_cm-1": 177, "symmetry": "Bu (⊥ b)", "relative_intensity": 12, "raman_active": false, "kinetic_energy": "Mn 42%, O 27%, Y 24%"}, {"frequency_cm-1": 202, "symmetry": "Bu (⊥ b)", "relative_intensity": 13, "raman_active": false, "kinetic_energy": "O 52%, Mn 20%"}, {"frequency_cm-1": 226, "symmetry": "Au (∥ b)", "relative_intensity": 1, "raman_active": false, "kinetic_energy": "O 66%, Y 33%"}, {"frequency_cm-1": 230, "symmetry": "Bg", "relative_intensity": null, "raman_active": true, "kinetic_energy": "O 89%"}, {"frequency_cm-1": 232, "symmetry": "Au (∥ b)", "relative_intensity": 2, "raman_active": false, "kinetic_energy": "Y 60%, O 38%"}, {"frequency_cm-1": 262, "symmetry": "Ag", "relative_intensity": null, "raman_active": true, "kinetic_energy": "O 95%"}, {"frequency_cm-1": 262, "symmetry": "Bu (⊥ b)", "relative_intensity": 49, "raman_active": false, "kinetic_energy": "O 85%"}, {"frequency_cm-1": 286, "symmetry": "Bg", "relative_intensity": null, "raman_active": true, "kinetic_energy": "O 88%"}, {"frequency_cm-1": 288, "symmetry": "Bu (⊥ b)", "relative_intensity": 13, "raman_active": false, "kinetic_energy": "O 63%, Y 16%"}, {"frequency_cm-1": 308, "symmetry": "Bg", "relative_intensity": null, "raman_active": true, "kinetic_energy": "O 66%, Mn 18%, Te 16%"}, {"frequency_cm-1": 309, "symmetry": "Au (∥ b)", "relative_intensity": 16, "raman_active": false, "kinetic_energy": "O 81%"}, {"frequency_cm-1": 326, "symmetry": "Ag", "relative_intensity": null, "raman_active": true, "kinetic_energy": "O 88%"}, {"frequency_cm-1": 330, "symmetry": "Bu (⊥ b)", "relative_intensity": 6, "raman_active": false, "kinetic_energy": "Mn 48%, Te 25%, O 23%"}, {"frequency_cm-1": 338, "symmetry": "Bg", "relative_intensity": null, "raman_active": true, "kinetic_energy": "Mn 42%, O 40%, Te 19%"}, {"frequency_cm-1": 339, "symmetry": "Au (∥ b)", "relative_intensity": 1, "raman_active": false, "kinetic_energy": "O 97%"}, {"frequency_cm-1": 360, "symmetry": "Au (∥ b)", "relative_intensity": 8, "raman_active": false, "kinetic_energy": "Te 38%, Mn 37%, O 23%"}, {"frequency_cm-1": 363, "symmetry": "Ag", "relative_intensity": null, "raman_active": true, "kinetic_energy": "Mn 45%, Te 28%, O 27%"}, {"frequency_cm-1": 374, "symmetry": "Ag", "relative_intensity": null, "raman_active": true, "kinetic_energy": "O 89%"}, {"frequency_cm-1": 407, "symmetry": "Bu (⊥ b)", "relative_intensity": 61, "raman_active": false, "kinetic_energy": "O 78%, Te 19%", "motion": "stretches Mn–O"}, {"frequency_cm-1": 408, "symmetry": "Au (∥ b)", "relative_intensity": 38, "raman_active": false, "kinetic_energy": "O 81%, Mn 17%", "motion": "stretches Mn–O"}, {"frequency_cm-1": 414, "symmetry": "Ag", "relative_intensity": null, "raman_active": true, "kinetic_energy": "O 90%", "motion": "stretches Mn–O"}, {"frequency_cm-1": 415, "symmetry": "Bu (⊥ b)", "relative_intensity": 16, "raman_active": false, "kinetic_energy": "O 95%"}, {"frequency_cm-1": 425, "symmetry": "Bg", "relative_intensity": null, "raman_active": true, "kinetic_energy": "O 95%"}, {"frequency_cm-1": 440, "symmetry": "Bg", "relative_intensity": null, "raman_active": true, "kinetic_energy": "O 90%", "motion": "stretches Mn–O"}, {"frequency_cm-1": 510, "symmetry": "Au (∥ b)", "relative_intensity": 100, "raman_active": false, "kinetic_energy": "O 85%", "motion": "stretches Mn–O"}, {"frequency_cm-1": 517, "symmetry": "Ag", "relative_intensity": null, "raman_active": true, "kinetic_energy": "O 88%", "motion": "stretches Mn–O"}, {"frequency_cm-1": 532, "symmetry": "Bu (⊥ b)", "relative_intensity": 63, "raman_active": false, "kinetic_energy": "O 80%, Mn 17%", "motion": "stretches Mn–O"}, {"frequency_cm-1": 540, "symmetry": "Bg", "relative_intensity": null, "raman_active": true, "kinetic_energy": "O 92%", "motion": "stretches Mn–O and Te–O"}, {"frequency_cm-1": 565, "symmetry": "Au (∥ b)", "relative_intensity": 16, "raman_active": false, "kinetic_energy": "O 98%", "motion": "stretches Te–O"}, {"frequency_cm-1": 568, "symmetry": "Bu (⊥ b)", "relative_intensity": 34, "raman_active": false, "kinetic_energy": "O 91%", "motion": "stretches Te–O"}, {"frequency_cm-1": 583, "symmetry": "Ag", "relative_intensity": null, "raman_active": true, "kinetic_energy": "O 100%", "motion": "stretches Mn–O"}, {"frequency_cm-1": 588, "symmetry": "Ag", "relative_intensity": null, "raman_active": true, "kinetic_energy": "O 97%", "motion": "stretches Te–O"}, {"frequency_cm-1": 589, "symmetry": "Au (∥ b)", "relative_intensity": 2, "raman_active": false, "kinetic_energy": "O 99%", "motion": "stretches Mn–O"}, {"frequency_cm-1": 594, "symmetry": "Bg", "relative_intensity": null, "raman_active": true, "kinetic_energy": "O 95%", "motion": "stretches Te–O"}, {"frequency_cm-1": 602, "symmetry": "Bu (⊥ b)", "relative_intensity": 49, "raman_active": false, "kinetic_energy": "O 91%", "motion": "stretches Te–O"}, {"frequency_cm-1": 658, "symmetry": "Bg", "relative_intensity": null, "raman_active": true, "kinetic_energy": "O 91%", "motion": "stretches Te–O"}, {"frequency_cm-1": 665, "symmetry": "Au (∥ b)", "relative_intensity": 14, "raman_active": false, "kinetic_energy": "O 94%", "motion": "stretches Te–O"}, {"frequency_cm-1": 673, "symmetry": "Ag", "relative_intensity": null, "raman_active": true, "kinetic_energy": "O 95%", "motion": "stretches Te–O"}, {"frequency_cm-1": 676, "symmetry": "Bu (⊥ b)", "relative_intensity": 29, "raman_active": false, "kinetic_energy": "O 92%", "motion": "stretches Te–O"}, {"frequency_cm-1": 734, "symmetry": "Au (∥ b)", "relative_intensity": 13, "raman_active": false, "kinetic_energy": "O 96%", "motion": "stretches Te–O"}, {"frequency_cm-1": 740, "symmetry": "Ag", "relative_intensity": null, "raman_active": true, "kinetic_energy": "O 98%", "motion": "stretches Te–O"}, {"frequency_cm-1": 754, "symmetry": "Bg", "relative_intensity": null, "raman_active": true, "kinetic_energy": "O 85%", "motion": "stretches Te–O"}]}, "structure": {"cell": {"a": 5.283, "b": 8.736, "c": 9.715, "beta": 91.46}, "sites": [["Y", "4a", 0, 0, 0], ["Mn", "4e", 0, 0.3294, 0.25], ["Te", "4e", 0, 0.6665, 0.25], ["O", "8f", 0.1361, 0.4978, 0.3592], ["O", "8f", 0.1565, 0.1881, 0.8679], ["O", "8f", 0.1889, 0.1737, 0.3541]], "relaxed_in": "r²SCAN+U (U = 1.7 eV on Mn)", "starting_structure": "a calculated one from the Open Quantum Materials Database"}, "ground_state": {"method": "r²SCAN+U", "program": "dft", "energy_above_hull_meV_per_atom": 0, "magnetic_order": "antiferromagnetic"}, "notes_on_the_results": {"notes": ["The Born charges, as means over directions and each element's atoms, are 4.31 for Y, 3.07 for Mn, 5.15 for Te and −2.09 for O. A line's dipole needn't follow from the mean Born charges, since their principal values run from 2.03 to 3.81 for Mn, from 3.85 to 5.89 for Te and from −2.89 to −1.04 for O.", "The remaining notes are on the crystal's structure and ground state.", "The crystal's relaxation began in space group P-31c with 18 atoms in the primitive cell, and didn't keep that symmetry."]}, "run_times": {"this_property": ["r²SCAN+U finite-difference Γ-point phonons with their ground state (36 atoms, 45 k-points, spin-polarised): 23 min on 16 vCPUs (AMD EPYC).", "r²SCAN+U single point with Berry-phase polarisation, 28 runs (36 atoms, 72 k-points, spin-polarised): 39 to 94 s each on 16 vCPUs (AMD EPYC), summing to 32 min.", "HSE06 single point (36 atoms, 12 k-points, spin-polarised): 6.2 min on 16 vCPUs (AMD EPYC).", "HSE06 DFPT permittivity and Born charges with their ground state (36 atoms, 12 k-points, further k-points of its own for the field's response, spin-polarised): 8.8 min on 32 vCPUs (AMD EPYC).", "Together these used 21 vCPU-hours."]}}